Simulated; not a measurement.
{"formula": "Ag2Nb4O11", "space_group": "R3c", "property": "Bader charges", "method": {"name": "r²SCAN, with Bader's analysis of the density", "program": "our DFT code", "known_error": "In our tests on over 100 crystals, our DFT code's and VASP's mean charges of an element differed by 0.01 e in the median, and by about 0.3 e at most, in perchlorates, where our DFT code's match a calculation with all the electrons."}, "notes": ["A Bader charge is not an oxidation state: in a salt it's usually smaller, and in an alloy it also counts how the atoms share the space.", "Our own script averages the atoms' charges, and gives any maximum of the density on a bond between two like atoms of a non-metal or metalloid to those atoms.", "The remaining notes are on the crystal's structure and ground state.", "A measured crystal that otherwise matches it is reported with a distortion to a lower symmetry, which the calculated one lacks.", "r²SCAN puts Cu's and Ag's filled d levels too high, so such a compound's gap is typically 0.8 to 1.5 eV too narrow, and can close."], "values": {"mean_charges_e": {"Ag": 0.75, "Nb": 2.9, "O": -1.19}, "mean_basin_volumes_Å3": {"Ag": 18.9, "Nb": 8.8, "O": 12.2}}, "structure": {"cell": {"a": 6.208, "c": 37.245}, "sites": [["Ag", "6a", 0, 0, 0], ["Ag", "6a", 0, 0, 0.1585], ["Nb", "6a", 0, 0, 0.3272], ["Nb", "18b", 0.0038, 0.3663, 0.0795], ["O", "6a", 0, 0, 0.2405], ["O", "6a", 0, 0, 0.4263], ["O", "18b", 0.0356, 0.2772, 0.3634], ["O", "18b", 0.0833, 0.3878, 0.4685], ["O", "18b", 0.0856, 0.4176, 0.2484]], "relaxed_in": "r²SCAN", "starting_structure": "a calculated one from the Materials Project"}, "ground_state": {"method": "r²SCAN", "program": "our DFT code", "energy_above_hull_meV_per_atom": 5, "magnetic_order": "none"}, "notes_on_the_results": {"notes": ["The remaining notes are on the crystal's structure and ground state.", "The crystal's relaxation began in space group R3 with 34 atoms in the primitive cell, and ended within 0.03 Å of the higher symmetry of space group R3c."]}, "run_times": {"this_property": ["Our DFT code, r²SCAN single point with Bader charges (34 atoms, 100 k-points): 20 s on 16 vCPUs (AMD EPYC)."]}}